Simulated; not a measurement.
{"series": "Light atoms in amorphous Ta₃₆Si₁₄N₅₀", "what_changes": "the guest", "about": "These values are gathered from the members' own records, and the series may have further members that aren't given here. A pair of members is compared in the methods that have both. The methods disagree on it if two put it in opposite orders, each by more than any stated margin, and it's otherwise too close to tell if one is within that margin. Signs are counted likewise. A percentage is null where the mean size is within the margin. Agreement between methods doesn't show that they're right.", "quantities": [{"quantity": "the solution energy at a cell's lowest site, from the element's gas (or diamond, or α-boron), in eV", "methods_and_checks": ["Plane-wave PAW DFT in VASP 6.6.1, as means over periodic cells of 100 to 120 atoms that learned potentials quenched. The learned potential PET-MAD-S 1.6 mapped the guest's sites and hops. r²SCAN chose among them, and relaxed the lowest site and the highest saddle. PBEsol and RPBE are single points on those structures, scaled to their own volumes of the host, and may themselves prefer others. No value includes vibrations, and the search can miss a lower site or chain. Between the cells of one glass, the activation energy of diffusion has a standard deviation of about 15%. The solution energy's is 0.06 eV for H in alloys and 0.2 eV in nitrides and carbides (of a typical 0.4 eV), 0.2 to 0.3 eV for N, O and F (about 10%), 0.3 to 0.4 eV for B, C and Cl (35 to 50%), and 0.2, 0.45 and 0.7 eV for He, S and Ar (about 20%). Br's is 0.7 eV, as large as its typical value. A smaller difference between two hosts may be chance. This sort of case hasn't been checked against measurements. For H in metallic glasses, the same calculation mostly gave barriers that were too high, by 30 to 80%, and too low a D."], "members": [{"member": "H", "note": "Its record lists doubts.", "r²SCAN": -0.55, "PBEsol": -0.53, "RPBE": -0.28}, {"member": "He", "note": "Its record lists doubts.", "r²SCAN": 0.69, "PBEsol": 0.64, "RPBE": 0.85}, {"member": "B", "note": "Its record lists doubts.", "r²SCAN": -0.41, "PBEsol": -0.52, "RPBE": -0.37}, {"member": "C", "note": "Its record lists doubts.", "r²SCAN": -0.27, "PBEsol": 0.03, "RPBE": -0.09}, {"member": "N", "note": "The chain is one on which the added N atom itself travels. Trading places with the host's own N wasn't searched, and may be easier. Its record lists doubts.", "r²SCAN": -1.8, "PBEsol": -1.68, "RPBE": -1.15}, {"member": "O", "note": "The mean activation energies are over only 2 of the 3 cells. Its record lists doubts.", "r²SCAN": -4.39, "PBEsol": -4.18, "RPBE": -3.65}, {"member": "F", "note": "Its record lists doubts.", "r²SCAN": -4.13, "PBEsol": -3.82, "RPBE": -3.45}, {"member": "S", "note": "The mean activation energies are over only 1 of the 3 cells. Its record lists doubts.", "r²SCAN": -1.82, "PBEsol": -2.02, "RPBE": -1.32}, {"member": "Cl", "note": "The mean activation energies are over only 2 of the 3 cells. Its record lists doubts.", "r²SCAN": -0.93, "PBEsol": -1.09, "RPBE": -0.33}, {"member": "Ar", "note": "The mean activation energies are over only 2 of the 3 cells. Its record lists doubts.", "r²SCAN": 2.74, "PBEsol": 2.33, "RPBE": 3.16}, {"member": "Br", "note": "The mean activation energies are over only 2 of the 3 cells. Its record lists doubts.", "r²SCAN": 0.04, "PBEsol": -0.34, "RPBE": 0.57}], "agreement": {"margin": 0.05, "all methods": {"on_each_member's_sign": {"agree": 9, "disagree": 1, "too_close_to_tell": 1}, "on_each_pair's_order": {"agree": 50, "disagree": 2, "too_close_to_tell": 3}}, "PBEsol against r²SCAN": {"on_each_member's_sign": {"agree": 9, "disagree": 0, "too_close_to_tell": 2}, "on_each_pair's_order": {"agree": 52, "disagree": 1, "too_close_to_tell": 2}, "mean_difference": -0.0318, "mean_absolute_difference_as_percent_of_the_mean_size": 12.8, "mean_absolute_difference_in_changes_between_members_as_percent_of_their_mean_size": 12.9}, "RPBE against r²SCAN": {"on_each_member's_sign": {"agree": 10, "disagree": 0, "too_close_to_tell": 1}, "on_each_pair's_order": {"agree": 51, "disagree": 1, "too_close_to_tell": 3}, "mean_difference": 0.434, "mean_absolute_difference_as_percent_of_the_mean_size": 26.8, "mean_absolute_difference_in_changes_between_members_as_percent_of_their_mean_size": 12.1}}}, {"quantity": "the activation energy of permeation: the highest saddle on the lowest endless chain, from the element's gas (or diamond, or α-boron), in eV", "methods_and_checks": ["Plane-wave PAW DFT in VASP 6.6.1, as means over periodic cells of 100 to 120 atoms that learned potentials quenched. The learned potential PET-MAD-S 1.6 mapped the guest's sites and hops. r²SCAN chose among them, and relaxed the lowest site and the highest saddle. PBEsol and RPBE are single points on those structures, scaled to their own volumes of the host, and may themselves prefer others. No value includes vibrations, and the search can miss a lower site or chain. Between the cells of one glass, the activation energy of diffusion has a standard deviation of about 15%. The solution energy's is 0.06 eV for H in alloys and 0.2 eV in nitrides and carbides (of a typical 0.4 eV), 0.2 to 0.3 eV for N, O and F (about 10%), 0.3 to 0.4 eV for B, C and Cl (35 to 50%), and 0.2, 0.45 and 0.7 eV for He, S and Ar (about 20%). Br's is 0.7 eV, as large as its typical value. A smaller difference between two hosts may be chance. This sort of case hasn't been checked against measurements. For H in metallic glasses, the same calculation mostly gave barriers that were too high, by 30 to 80%, and too low a D."], "members": [{"member": "H", "note": "Its record lists doubts.", "r²SCAN": 1.21, "PBEsol": 0.95, "RPBE": 1.27}, {"member": "He", "note": "Its record lists doubts.", "r²SCAN": 3.3, "PBEsol": 3.13, "RPBE": 3.4}, {"member": "B", "note": "Its record lists doubts.", "r²SCAN": 2.35, "PBEsol": 1.98, "RPBE": 2.18}, {"member": "C", "note": "Its record lists doubts.", "r²SCAN": 2.99, "PBEsol": 2.96, "RPBE": 2.82}, {"member": "N", "note": "The chain is one on which the added N atom itself travels. Trading places with the host's own N wasn't searched, and may be easier. Its record lists doubts.", "r²SCAN": 1.05, "PBEsol": 0.96, "RPBE": 1.47}, {"member": "O", "note": "The mean activation energies are over only 2 of the 3 cells. Its record lists doubts.", "r²SCAN": -1.63, "PBEsol": -1.62, "RPBE": -1.08}, {"member": "F", "note": "Its record lists doubts.", "r²SCAN": -1.36, "PBEsol": -1.37, "RPBE": -0.85}, {"member": "S", "note": "The mean activation energies are over only 1 of the 3 cells. Its record lists doubts.", "PBEsol": 1.79, "RPBE": 2.65}, {"member": "Cl", "note": "The mean activation energies are over only 2 of the 3 cells. Its record lists doubts.", "r²SCAN": 3.84, "PBEsol": 3.57, "RPBE": 4.04}, {"member": "Ar", "note": "The mean activation energies are over only 2 of the 3 cells. Its record lists doubts.", "r²SCAN": 8.04, "PBEsol": 7.24, "RPBE": 8.06}, {"member": "Br", "note": "The mean activation energies are over only 2 of the 3 cells. Its record lists doubts.", "r²SCAN": 4.24, "PBEsol": 3.33, "RPBE": 4.34}]}, {"quantity": "the activation energy of diffusion: the highest saddle on the lowest endless chain, over the lowest site, in eV", "methods_and_checks": ["Plane-wave PAW DFT in VASP 6.6.1, as means over periodic cells of 100 to 120 atoms that learned potentials quenched. The learned potential PET-MAD-S 1.6 mapped the guest's sites and hops. r²SCAN chose among them, and relaxed the lowest site and the highest saddle. PBEsol and RPBE are single points on those structures, scaled to their own volumes of the host, and may themselves prefer others. No value includes vibrations, and the search can miss a lower site or chain. Between the cells of one glass, the activation energy of diffusion has a standard deviation of about 15%. The solution energy's is 0.06 eV for H in alloys and 0.2 eV in nitrides and carbides (of a typical 0.4 eV), 0.2 to 0.3 eV for N, O and F (about 10%), 0.3 to 0.4 eV for B, C and Cl (35 to 50%), and 0.2, 0.45 and 0.7 eV for He, S and Ar (about 20%). Br's is 0.7 eV, as large as its typical value. A smaller difference between two hosts may be chance. This sort of case hasn't been checked against measurements. For H in metallic glasses, the same calculation mostly gave barriers that were too high, by 30 to 80%, and too low a D."], "members": [{"member": "H", "note": "Its record lists doubts.", "r²SCAN": 1.76, "PBEsol": 1.49, "RPBE": 1.55}, {"member": "He", "note": "Its record lists doubts.", "r²SCAN": 2.61, "PBEsol": 2.49, "RPBE": 2.55}, {"member": "B", "note": "Its record lists doubts.", "r²SCAN": 2.76, "PBEsol": 2.5, "RPBE": 2.55}, {"member": "C", "note": "Its record lists doubts.", "r²SCAN": 3.26, "PBEsol": 2.93, "RPBE": 2.92}, {"member": "N", "note": "The chain is one on which the added N atom itself travels. Trading places with the host's own N wasn't searched, and may be easier. Its record lists doubts.", "r²SCAN": 2.86, "PBEsol": 2.65, "RPBE": 2.61}, {"member": "O", "note": "The mean activation energies are over only 2 of the 3 cells. Its record lists doubts.", "r²SCAN": 2.72, "PBEsol": 2.56, "RPBE": 2.58}, {"member": "F", "note": "Its record lists doubts.", "r²SCAN": 2.76, "RPBE": 2.61}, {"member": "S", "note": "The mean activation energies are over only 1 of the 3 cells. Its record lists doubts.", "r²SCAN": 3.72, "PBEsol": 3.36, "RPBE": 3.49}, {"member": "Cl", "note": "The mean activation energies are over only 2 of the 3 cells. Its record lists doubts.", "r²SCAN": 4.37, "PBEsol": 4.22, "RPBE": 3.94}, {"member": "Ar", "note": "The mean activation energies are over only 2 of the 3 cells. Its record lists doubts.", "r²SCAN": 4.98, "PBEsol": 4.46, "RPBE": 4.53}, {"member": "Br", "note": "The mean activation energies are over only 2 of the 3 cells. Its record lists doubts.", "r²SCAN": 4.64, "PBEsol": 4.16, "RPBE": 4.22}]}]}